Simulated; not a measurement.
{"formula": "Cs3Hg2Br5Cl2", "space_group": "I4/mmm", "property": "effective masses", "method": {"name": "r²SCAN+rVV10 without spin–orbit coupling or phonons, as the bare bands' conductivity masses, averaged over each edge's carriers at 300 K", "program": "The DFT code and BoltzTraP2 26.3.1"}, "notes": ["A carrier's mass is the harmonic mean over directions.", "The distance to the next band is the least at one k-point, among the states within 0.1 eV of the edge.", "Spin–orbit coupling on its heavy atoms can change the masses markedly.", "Values are capped at 50 mₑ. A heavier mass is only rough, and the interpolation's noise can make it far too light.", "Coordinates of k are in the reciprocal axes of the conventional cell."], "caution": "Some of these results are doubtful; see the notes after them.", "values": {"electron_mass_mₑ": 0.37, "electron_masses_by_direction_mₑ": {"in the ab plane": 0.26, "along c": 2.7}, "electron_density_of_states_mass_mₑ": 0.47, "effective_density_of_conduction_states_at_300_K_per_cm3": 8.1e+18, "conduction_bottom_at": "Γ", "distance_to_the_next_conduction_band_eV": 1.66, "hole_mass_mₑ": 0.54, "hole_masses_by_direction_mₑ": {"in the ab plane": 0.36, "along c": "over 50"}, "hole_density_of_states_mass_mₑ": 1.5, "effective_density_of_valence_states_at_300_K_per_cm3": 4.7e+19, "valence_top_at": "zone-boundary point k = (0.5, 0.5, 0.5)", "distance_to_the_next_valence_band_eV": 0.0}, "structure": {"cell": {"a": 5.552, "c": 27.816}, "sites": [["Cs", "2a", 0, 0, 0], ["Cs", "4e", 0, 0, 0.1823], ["Hg", "4e", 0, 0, 0.3982], ["Br", "2b", 0, 0, 0.5], ["Br", "8g", 0, 0.5, 0.0954], ["Cl", "4e", 0, 0, 0.3045]], "relaxed_in": "r²SCAN+rVV10", "starting_structure": "a calculated one from the Alexandria database"}, "ground_state": {"method": "r²SCAN+rVV10", "program": "dft", "energy_above_hull_meV_per_atom": 28, "magnetic_order": "none"}, "notes_on_the_results": {"notes": ["Holes, whose edge lies at the zone-boundary point k = (0.5, 0.5, 0.5): 0.36 mₑ in the ab plane and over 850 along c, with a harmonic mean of 0.54. Their density-of-states mass, with all bands and valleys, is 1.51 mₑ. At the edge's own wavevector, the next band lies 0.01 eV lower. Among the states within 0.1 eV of the edge, that vertical distance falls to zero.", "The gap of these bands, 0.22 eV, is well under HSE06's with spin–orbit coupling, 0.64, so a light band's mass is probably too light.", "The remaining notes are on the crystal's structure and ground state.", "In r²SCAN+rVV10, a gap as narrow as this crystal's is often half the real one, or less."], "on_the_method": {"known_error": "These bands' gap is far from HSE06's, which our tests don't cover, and a light band's mass can then be off by a factor of two or more."}}, "run_times": {"this_property": ["r²SCAN+rVV10 single point with band energies, 6 runs (12 atoms, 64 k-points): from 7 s (bands at 21 k-points) to 33 s (bands at 320 k-points) on 16 vCPUs (Intel Xeon), summing to 2.3 min.", "r²SCAN+rVV10 single point with band energies (12 atoms, 64 k-points, bands at 1 k-point): 7 s on 4 vCPUs (AMD EPYC).", "BoltzTraP2, band interpolation and Boltzmann transport (12 atoms, 4 bands, 545 irreducible k-points): 7 s on 4 vCPUs (Intel Xeon).", "Together these used 38 vCPU-minutes."]}}